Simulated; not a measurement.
{"title": "NH₃ replacing F on (*Si)(*SiF)₂SiF, on Si(110), with one F on each top Si atom", "sort": "exchange of an end group", "process": "chemical etching, by neutral molecules or atoms in a vacuum, with no ions, light or solvent", "equation": "(*Si)(*SiF)₂SiF + NH₃(g) → (*Si)(*SiF)₂Si(NH₂) + HF(g)", "notation": "A star marks an atom that is bound to the rest of the solid, a dot a dangling bond, and (g) one molecule or atom in the gas.", "surface": "Si(110), with one F on each top Si atom. It was made from the H-ended face, with F in place of each H.", "molecules": ["NH₃, ammonia"], "series": [{"series": "A molecule breaks one of a surface atom's bonds (the proton's relay: none; the surface: Si(110), with one F on each top Si atom; the site: 1; the bond: to F; the atom's end groups: F; the atom's bonds to the solid: 3)", "what_changes": "the etchant", "here": "NH₃"}, {"series": "A molecule breaks one of a surface atom's bonds (the etchant: NH₃; the proton's relay: none; the atom's end groups: F; the atom's bonds to the solid: 3; the kind of bond: an end group's)", "what_changes": "the surface and its site", "here": "Si(110), with one F on each top Si atom; site 1; (*Si)(*SiF)₂SiF; bond to F"}], "method": {"slab": "The slab was cut from the bulk crystal, with 5 atomic layers and an H-capped back. The lowest layer and its H are held. For this record DFT relaxed all but the 24 held atoms of the slab's 84 (Si₆₀H₁₂F₁₂), in a periodic cell of 11.53 by 10.87 Å at 90° (1.25 nm²) that is 25 Å high. The cell's sides and the held atoms' places were set beforehand, with our DFT code, another plane-wave PAW code.", "dft": "Plane-wave PAW DFT in VASP 6.6.1, with a cutoff of 500 eV, a 2×2 mesh of k-points shifted from Γ by 0.5 and 0.5 of a step, Gaussian smearing of 0.01 eV and a dipole correction. Each gas is one molecule in a box, at the same cutoff. The PAW datasets are VASP's F_GW_new, H_GW, N_GW_new and Si, whose projectors are applied in real space on slabs. Structures were converged on r²SCAN+rVV10's own forces, to 0.03 eV/Å unless a doubt says otherwise, by our optimiser, in which a learned potential only chooses the next point. Each energy is then a single point from a fresh start, with its total moment held at a whole number. Where a closed shell on a slab had orbitals that polarise easily, or a narrow gap, a start with opposed moments was tried too, and a triplet if that won, if the gap was narrow or, in r²SCAN+rVV10, if one atom had filled and empty levels close together. A molecule with a small gap was tried at other total moments. Other methods began from r²SCAN+rVV10's moments, and on a slab kept an open shell's total. The lowest state is given, and that search can miss a lower one. The values in HSE06-D3(BJ), rev-vdW-DF2 and RPBE are such single points on r²SCAN+rVV10's structures, and not those methods' own minima or saddles. RPBE has no dispersion term, so can put a state that dispersion binds, as it does a large adsorbed molecule, far too high. Short launches in RPBE start each run, seed its spins, and print the charges of r²SCAN+rVV10's orbitals, which they then hold still. Their energies and forces, of which VASP can warn, aren't used. HSE06's exact exchange is on VASP's coarser grid (PRECFOCK = Fast), which by an estimate puts about 1% of such cases off by 0.02 to 0.05 eV, or over 10% of a small value.", "search": "Paths were searched with the potential PET-MAD (PET-MAD-S 1.6, learned from r²SCAN without spin), with D3(BJ) added. From 1 choice of reacting atoms it relaxed 97 poses with the bonds half made, tried to climb from 3 of them to saddles, and drove the bonds from 10 other starts, and found 10 paths, repeats included. 5 of the lowest paths were then tried in DFT. The record gives one that runs downhill from the gas if there is one, and otherwise the lowest, preferring those without side reactions. Each saddle has a negative curvature in DFT, and was followed down on both sides. A lower path, or another reaction altogether, may exist. Any barrier between the gas and the path's start wasn't searched for in DFT. Beside those counts, a second search from 21 new starts, with another learned potential, offered DFT two further paths. The path that is given came from it. The lowest product was also sought by a second search, from new starts.", "zero_point_terms": "They are harmonic, from the vibrations of 9 atoms at and around the reacting bonds, with all the others held. DFT's are from central differences of 0.03 Å, which soften the turning of an X–H, so that a free H₂'s or HF's reads up to about 200i cm⁻¹. "}, "known_errors": ["Where 17 saddles from the same search were set against experiments, mostly for small molecules on silicon and metals, r²SCAN+rVV10's energy from the gas was off by 0.38 eV on average (70% of their mean size), and too low in 16. Against seven measured activation energies of eliminations from silanes, halodisilanes and germanes in the gas, r²SCAN+rVV10 with zero-point terms was off by 0.18 eV on average (8%), and missed our mark on the changes between like reactions (0.28 eV off, or about 100% of their mean size). On those molecules ωB97M-V (7%) and CCSD(T) (5%) met our marks. The highest step of one atom's removal didn't predict the measured activation energies of eight whole etches of Si and SiO₂, and missed our mark. Three of those, all by halogens or their atoms, had a stage for which no path to a stable product was found, and the other five were off by 0.8 eV on average (about 80%). These checks, and any counts of repeated searches, are from calculations in our DFT code, another code. The quickest 26 of 28 steps that were searched afresh in both codes had the same sort of outcome, though in one a search found only a part of the path. Their r²SCAN+rVV10 barriers and other energies differed by a mean 0.018 eV (under 2%), and by at most 0.05 eV but for two reaction energies (0.13 and 0.28 eV), whose searches probably found different products. The other 2 weren't compared.", "In a random 44 steps with a whole barrier, a harder search from another seed moved that by a mean 0.04 eV (3%), and lowered no highest saddle by over 0.05 eV, but in two it found only a barrier 0.3 or 0.5 eV (5 or 48%) higher. Of eight with a partial or stray path, it lowered one by 1.05 eV (75% of those barriers' mean). Of 11 with no barrier, it gave a saddle in one. ", "Energies are electronic ones, extrapolated to no smearing, with no zero-point, thermal or entropy terms and no spin–orbit coupling. They hold for this slab and coverage, and the slab's size wasn't varied for this case."], "reacting_bonds": {"mechanism_searched": "The reacting Si atom gains NH₂, and the F atom from which it parts gains H.", "site_and_mechanism": "directly", "bonds_to_form": ["Si49–N85", "F73–H86"], "bonds_to_break": ["N85–H86", "Si49–F73"]}, "outcome": "Two saddles were found on the path. The step's largest rise is from the path's start to the products apart.", "values": [{"quantity": "barrier", "definition": "The energy of saddle 1 less that of the path's start. It's the path's largest rise from a minimum to a later saddle.", "eV": {"r²SCAN+rVV10": 1.0, "HSE06-D3(BJ)": 1.0, "rev-vdW-DF2": 0.84, "RPBE": 1.03}, "agreement": "The slab's 3 methods with dispersion span 0.16 eV, or 16% of r²SCAN+rVV10's value.", "zero_point_term_to_add_eV": {"r²SCAN+rVV10": -0.01}}, {"quantity": "saddle's energy from the gas", "definition": "The energy of saddle 1 less that of the reactants apart. It's negative where the saddle lies below the gas's level.", "eV": {"r²SCAN+rVV10": 0.26, "HSE06-D3(BJ)": 0.33, "rev-vdW-DF2": 0.14, "RPBE": 0.84}, "agreement": "The slab's 3 methods with dispersion agree on the sign, and span 0.19 eV, or 73% of r²SCAN+rVV10's value. RPBE, without dispersion, has the same sign as r²SCAN+rVV10.", "zero_point_term_to_add_eV": {"r²SCAN+rVV10": 0.12}}, {"quantity": "reverse barrier", "definition": "The energy of saddle 1 less that of intermediate 2. It's the largest such rise on the way back from the path's end.", "eV": {"r²SCAN+rVV10": 0.82, "HSE06-D3(BJ)": 0.83, "rev-vdW-DF2": 0.69, "RPBE": 0.72}, "agreement": "The slab's 3 methods with dispersion span 0.14 eV, or 17% of r²SCAN+rVV10's value.", "zero_point_term_to_add_eV": {"r²SCAN+rVV10": -0.03}}, {"quantity": "largest rise", "definition": "Each method's own largest rise from one state to a later one, between the reactants and the products, among the states that it calculated. In r²SCAN+rVV10 it's from the path's start to the products apart.", "eV": {"r²SCAN+rVV10": 1.22, "HSE06-D3(BJ)": 1.03, "rev-vdW-DF2": 1.13, "RPBE": 1.03}, "agreement": "The slab's 3 methods with dispersion span 0.19 eV, or 16% of r²SCAN+rVV10's value.", "zero_point_term_to_add_eV": {"r²SCAN+rVV10": -0.17}}, {"quantity": "adsorption energy", "definition": "The energy of the path's start less that of the reactants apart. It's negative where the gas binds, before it reacts. Only places near the reacting sites were searched.", "eV": {"r²SCAN+rVV10": -0.74, "HSE06-D3(BJ)": -0.67, "rev-vdW-DF2": -0.7, "RPBE": -0.19}, "agreement": "The slab's 3 methods with dispersion agree on the sign, and span 0.07 eV, or 9% of r²SCAN+rVV10's value. RPBE, without dispersion, has the same sign as r²SCAN+rVV10.", "zero_point_term_to_add_eV": {"r²SCAN+rVV10": 0.13}}, {"quantity": "reaction energy", "definition": "The energy of the products apart less that of the reactants apart. It's negative where the step releases energy. The surface after was relaxed from this path's end, and may not be in its lowest form.", "eV": {"r²SCAN+rVV10": 0.48, "HSE06-D3(BJ)": 0.37, "rev-vdW-DF2": 0.43, "RPBE": 0.62}, "agreement": "The slab's 3 methods with dispersion agree on the sign, and span 0.11 eV, or 23% of r²SCAN+rVV10's value. RPBE, without dispersion, has the same sign as r²SCAN+rVV10.", "zero_point_term_to_add_eV": {"r²SCAN+rVV10": -0.04}}, {"quantity": "reaction energy before anything leaves", "definition": "The energy of the path's end less that of the reactants apart.", "eV": {"r²SCAN+rVV10": 0.1, "HSE06-D3(BJ)": 0.11, "rev-vdW-DF2": 0.11, "RPBE": 0.64}, "agreement": "The slab's 3 methods with dispersion agree on the sign, and span 0.01 eV. RPBE, without dispersion, has the same sign as r²SCAN+rVV10.", "zero_point_term_to_add_eV": {"r²SCAN+rVV10": 0.06}}, {"quantity": "desorption energy of what leaves", "definition": "The energy of the products apart less that of the path's end. It includes the surface's relaxation afterwards, and no barrier to it was searched for.", "eV": {"r²SCAN+rVV10": 0.38, "HSE06-D3(BJ)": 0.26, "rev-vdW-DF2": 0.32, "RPBE": -0.02}, "agreement": "The slab's 3 methods with dispersion agree on the sign, and span 0.12 eV, or 32% of r²SCAN+rVV10's value.", "zero_point_term_to_add_eV": {"r²SCAN+rVV10": -0.1}}], "rate_constants": {"about": "log₁₀ of rates in s⁻¹ over one saddle at one site, by harmonic transition-state theory. Each takes its method's energies, and r²SCAN+rVV10's quantum vibrations of the atoms that the zero-point terms cover, with those under 50 cm⁻¹ raised to that. The spread is that of the methods with dispersion. It isn't the whole error, since tunnelling, other paths, anharmonic motion and the other atoms' entropy are left out. None is given where a barrier is too low for the theory, or from a molecule that the method binds by under 3kT. They haven't been checked against measurements, and aren't rates of growth or etching.", "tables": [{"of": "From the gas over saddle 1. It's for a free site and an ideal gas at 1 Torr, and holds while adsorbed molecules mostly desorb again. None is given where they would mostly fill the site. The products lie above this saddle, so the whole step can be far slower. ", "rates": [{"celsius": 25, "log10_per_second": {"r²SCAN+rVV10": null, "HSE06-D3(BJ)": -5.4, "rev-vdW-DF2": -2.1, "RPBE": -13.9}}, {"celsius": 250, "log10_per_second": {"r²SCAN+rVV10": -1.6, "HSE06-D3(BJ)": -2.3, "rev-vdW-DF2": -0.4, "RPBE": -7.1}, "spread_in_decades": 1.9}, {"celsius": 600, "log10_per_second": {"r²SCAN+rVV10": -0.1, "HSE06-D3(BJ)": -0.5, "rev-vdW-DF2": 0.6, "RPBE": -3.4}, "spread_in_decades": 1.1}]}, {"of": "From the path's start over saddle 1. The molecule can desorb instead, so this doesn't rank gases by how readily they react. The products lie above this saddle, so the whole step can be far slower. ", "rates": [{"celsius": 25, "log10_per_second": {"r²SCAN+rVV10": -4.3, "HSE06-D3(BJ)": -4.3, "rev-vdW-DF2": -1.6, "RPBE": null}, "spread_in_decades": 2.7}, {"celsius": 250, "log10_per_second": {"r²SCAN+rVV10": 2.9, "HSE06-D3(BJ)": 2.9, "rev-vdW-DF2": 4.4, "RPBE": null}, "spread_in_decades": 1.5}, {"celsius": 600, "log10_per_second": {"r²SCAN+rVV10": 6.7, "HSE06-D3(BJ)": 6.7, "rev-vdW-DF2": 7.6, "RPBE": null}, "spread_in_decades": 0.9}]}, {"of": "Backwards from intermediate 2 over saddle 1. The molecule can desorb instead, so this doesn't rank gases by how readily they react. ", "rates": [{"celsius": 25, "log10_per_second": {"r²SCAN+rVV10": -0.6, "HSE06-D3(BJ)": -0.8, "rev-vdW-DF2": 1.5, "RPBE": 1.0}, "spread_in_decades": 2.3}, {"celsius": 250, "log10_per_second": {"r²SCAN+rVV10": 5.2, "HSE06-D3(BJ)": 5.2, "rev-vdW-DF2": 6.4, "RPBE": 6.2}, "spread_in_decades": 1.2}, {"celsius": 600, "log10_per_second": {"r²SCAN+rVV10": 8.4, "HSE06-D3(BJ)": 8.3, "rev-vdW-DF2": 9.1, "RPBE": 8.9}, "spread_in_decades": 0.8}]}]}, "notes": ["Where two minima follow each other on the path, the saddle between them wasn't located. They can differ in conformation or in bonding.", "A separate search over sites and conformers found no product of this equation alone that lies more than 0.05 eV below this path's."], "states": {"about": "All of these are r²SCAN+rVV10's, unless a key names another method. An atom's number is its place in the cell, and a bonded neighbour is any atom within about 1.3 times the sum of the covalent radii, which at a saddle can be a mere contact. Energies count from the surface before the step, with any arriving gas far away. An imaginary wavenumber is from DFT's curvature along a direction that the optimiser's model gave, so its size is roughly a lower limit. Stiff vibrations are the harmonic ones above 1300 cm⁻¹, of the atoms around the reacting bonds alone. A slab's gap and edges are those of the whole thin slab at its k-points, surface states and underside included, so they aren't the material's own. Those points omit Γ, so they can overstate even the slab's gap, and serve only to compare states. Where a molecule has no bound empty level, its LUMO is a state of its box. The dipole is the whole cell's, and is positive where its positive end is on top. Bader's charges are left out where their basins were doubtful, and on a slab with covalent bonds between like atoms, where their signs can mislead. Hirshfeld's are on another scale, and are usually several times smaller. ", "in_order": [{"state": "the surface before the step", "is": "a minimum", "lengths_Å": {"Si49–F73": 1.6}, "bonded_neighbours_Å": {"Si49": "F73 1.60, Si56 2.35, Si58 2.35, Si46 2.36", "F73": "Si49 1.60"}, "hirshfeld_charges_e": {"Si49": 0.18, "F73": -0.17}, "gap_eV": {"r²SCAN+rVV10": 2.0, "HSE06-D3(BJ)": 2.43}, "band_edges_from_the_vacuum_eV": {"r²SCAN+rVV10": {"highest_filled": -7.01, "lowest_empty": -5.02}, "HSE06-D3(BJ)": {"highest_filled": -7.38, "lowest_empty": -4.95}}, "dipole_e_Å": -1.21}, {"state": "the arriving gas", "is": "a molecule of NH₃", "lengths_Å": {"N85–H86": 1.01}, "stiff_vibrations_per_cm": [1663, 1665, 3449, 3570, 3574], "bonded_neighbours_Å": {"N85": "H87 1.01, H86 1.01, H88 1.01", "H86": "N85 1.01"}, "hirshfeld_charges_e": {"N85": -0.3, "H86": 0.1}, "homo_lumo_gap_eV": {"r²SCAN+rVV10": 6.21, "HSE06-D3(BJ)": 6.75}}, {"state": "the path's start", "is": "a minimum", "energy_eV": -0.74, "lengths_Å": {"Si49–N85": 2.15, "F73–H86": 2.59, "N85–H86": 1.02, "Si49–F73": 1.63}, "stiff_vibrations_per_cm": [1623, 1638, 3413, 3528, 3536], "bonded_neighbours_Å": {"Si49": "F73 1.63, N85 2.15, Si56 2.35, Si58 2.35, Si46 2.48", "F73": "Si49 1.63", "N85": "H86 1.02, H88 1.02, H87 1.02, Si49 2.15", "H86": "N85 1.02"}, "hirshfeld_charges_e": {"Si49": 0.17, "F73": -0.18, "N85": -0.16, "H86": 0.15}, "gap_eV": {"r²SCAN+rVV10": 2.01, "HSE06-D3(BJ)": 2.44}, "dipole_e_Å": -0.48}, {"state": "saddle 1", "is": "a saddle", "energy_eV": 0.26, "lengths_Å": {"Si49–N85": 1.93, "F73–H86": 2.51, "N85–H86": 1.03, "Si49–F73": 2.17}, "angles_deg": {"H86–N85–Si49": 109, "F73–Si49–N85": 71, "N85–H86–F73": 71, "Si49–F73–H86": 63}, "imaginary_wavenumber_per_cm": 289, "stiff_vibrations_per_cm": [1347, 1603, 1626, 3333, 3433, 3487], "bonded_neighbours_Å": {"Si49": "N85 1.93, F73 2.17, Si46 2.34, Si56 2.36, Si58 2.38", "F73": "Si55 2.11, Si49 2.17", "N85": "H88 1.02, H87 1.02, H86 1.03, Si49 1.93", "H86": "N85 1.03"}, "hirshfeld_charges_e": {"Si49": 0.15, "F73": -0.22, "N85": -0.12, "H86": 0.14}, "gap_eV": {"r²SCAN+rVV10": 1.92, "HSE06-D3(BJ)": 2.36}, "dipole_e_Å": -0.53, "other_bonds_since_the_reactants": "Si55–F73 formed"}, {"state": "intermediate 1", "is": "a minimum", "energy_eV": -0.4, "lengths_Å": {"Si49–N85": 1.9, "F73–H86": 3.05, "N85–H86": 1.03, "Si49–F73": 3.48}, "other_bonds_since_the_reactants": "Si55–F73 formed"}, {"state": "intermediate 2", "is": "a minimum", "energy_eV": -0.56, "lengths_Å": {"Si49–N85": 1.91, "F73–H86": 2.09, "N85–H86": 1.02, "Si49–F73": 2.87}, "stiff_vibrations_per_cm": [1384, 1583, 1646, 3302, 3393, 3449], "bonded_neighbours_Å": {"Si49": "N85 1.91, Si58 2.33, Si56 2.35, Si46 2.36", "F73": "Si56 1.68", "N85": "H88 1.02, H86 1.02, H87 1.03, Si49 1.91", "H86": "N85 1.02"}, "hirshfeld_charges_e": {"Si49": 0.12, "F73": -0.21, "N85": -0.12, "H86": 0.16}, "gap_eV": {"r²SCAN+rVV10": 1.95, "HSE06-D3(BJ)": 2.38}, "dipole_e_Å": -0.71, "other_bonds_since_the_reactants": "Si56–F73 formed"}, {"state": "saddle 2", "is": "a saddle", "energy_eV": 0.13, "lengths_Å": {"Si49–N85": 1.79, "F73–H86": 1.06, "N85–H86": 1.41, "Si49–F73": 2.95}, "angles_deg": {"H86–N85–Si49": 95, "F73–Si49–N85": 55, "N85–H86–F73": 160, "Si49–F73–H86": 48}, "stiff_vibrations_per_cm": [1330, 1569, 1744, 3441, 3526], "bonded_neighbours_Å": {"Si49": "N85 1.79, Si58 2.34, Si56 2.36, Si46 2.36", "F73": "H86 1.06, Si56 2.28", "N85": "H88 1.02, H87 1.02, Si49 1.79", "H86": "F73 1.06"}, "hirshfeld_charges_e": {"Si49": 0.14, "F73": -0.19, "N85": -0.21, "H86": 0.1}, "gap_eV": {"r²SCAN+rVV10": 2.01, "HSE06-D3(BJ)": 2.44}, "dipole_e_Å": -1.0, "other_bonds_since_the_reactants": "Si56–F73 formed"}, {"state": "the path's end", "is": "a minimum", "energy_eV": 0.1, "lengths_Å": {"Si49–N85": 1.76, "F73–H86": 0.97, "N85–H86": 1.62, "Si49–F73": 3.17}, "stiff_vibrations_per_cm": [1569, 2936, 3450, 3538], "bonded_neighbours_Å": {"Si49": "N85 1.76, Si58 2.34, Si56 2.36, Si46 2.38", "F73": "H86 0.97", "N85": "H88 1.02, H87 1.02, Si49 1.76", "H86": "F73 0.97"}, "hirshfeld_charges_e": {"Si49": 0.14, "F73": -0.21, "N85": -0.24, "H86": 0.11}, "gap_eV": {"r²SCAN+rVV10": 2.0, "HSE06-D3(BJ)": 2.44}, "dipole_e_Å": -1.13}, {"state": "the surface after the step", "is": "a minimum", "lengths_Å": {"Si49–N85": 1.71}, "stiff_vibrations_per_cm": [1574, 3514, 3602], "bonded_neighbours_Å": {"Si49": "N85 1.71, Si56 2.34, Si58 2.34, Si46 2.38", "N85": "H87 1.01, H88 1.01, Si49 1.71"}, "hirshfeld_charges_e": {"Si49": 0.14, "N85": -0.29}, "gap_eV": {"r²SCAN+rVV10": 2.01, "HSE06-D3(BJ)": 2.44}, "band_edges_from_the_vacuum_eV": {"r²SCAN+rVV10": {"highest_filled": -6.73, "lowest_empty": -4.72}, "HSE06-D3(BJ)": {"highest_filled": -7.08, "lowest_empty": -4.64}}, "dipole_e_Å": -1.0}, {"state": "the leaving gas", "is": "a molecule of HF", "lengths_Å": {"F73–H86": 0.92}, "stiff_vibrations_per_cm": [4053], "bonded_neighbours_Å": {"F73": "H86 0.92", "H86": "F73 0.92"}, "hirshfeld_charges_e": {"F73": -0.22, "H86": 0.22}, "homo_lumo_gap_eV": {"r²SCAN+rVV10": 9.72, "HSE06-D3(BJ)": 10.72}}]}, "structures": {"about": "Positions in Å of the reacting groups and the atoms that hold them, with the vacuum along +z. The minima and saddles are r²SCAN+rVV10's. The slab is periodic in its plane, so two bonded atoms may be printed a cell apart.", "the path's start": "Si46 5.77 2.84 13.05; Si49 5.77 4.15 15.16; Si55 3.84 -0.02 14.89; Si56 3.83 5.43 14.85; Si58 7.71 5.43 14.85; F73 5.76 2.71 15.93; N85 5.77 4.84 17.19; H86 6.57 4.44 17.67; H87 5.81 5.85 17.27; H88 4.93 4.51 17.67", "saddle 1": "Si46 5.77 2.68 12.90; Si49 5.76 3.91 14.89; Si55 3.89 0.19 15.03; Si56 3.89 5.34 14.90; Si58 7.61 5.40 14.77; F73 5.00 1.95 15.41; N85 6.19 3.53 16.73; H86 6.93 2.82 16.76; H87 6.52 4.37 17.22; H88 5.39 3.13 17.21", "saddle 2": "Si46 5.76 2.73 12.98; Si49 5.79 4.11 14.90; Si55 3.85 -0.04 14.86; Si56 3.85 5.44 15.03; Si58 7.70 5.45 14.84; F73 3.94 4.59 17.15; N85 5.80 3.20 16.44; H86 4.78 3.95 17.04; H87 5.41 2.26 16.40; H88 6.70 3.13 16.92", "the path's end": "Si46 5.76 2.75 12.99; Si49 5.79 4.09 14.95; Si55 3.85 -0.03 14.86; Si56 3.85 5.44 14.95; Si58 7.69 5.46 14.86; F73 3.91 4.46 17.48; N85 5.86 3.17 16.44; H86 4.73 3.96 17.30; H87 5.37 2.27 16.44; H88 6.78 3.02 16.83"}, "run_times": ["r²SCAN+rVV10 relaxation in VASP, with the learned potential PET-MAD choosing the steps (84 atoms): 653 s on 16 vCPUs (AMD EPYC).", "r²SCAN+rVV10 single point in VASP, after a rough start in RPBE, 13 runs (84 to 88 atoms): 213 to 375 s each on 32 vCPUs (AMD EPYC, Intel Xeon).", "search for the step's paths with the learned potential PET-MAD and D3(BJ) (88 atoms): 2,097 s on 16 vCPUs (AMD EPYC).", "starts for a second search with the learned potential PET-MAD and D3(BJ) (88 atoms): 246 s on 8 vCPUs (AMD EPYC).", "searches for saddles and their ends with a learned potential, and not DFT (88 atoms): 281 s on one shared H100.", "single points on a second search's paths with the learned potential PET-MAD and D3(BJ) (88 atoms): 103 s on 4 vCPUs (AMD EPYC).", "r²SCAN+rVV10 relaxation in VASP, with the learned potential PET-MAD choosing the steps, 6 runs (84 to 88 atoms): 380 to 831 s each on 32 vCPUs (AMD EPYC, Intel Xeon).", "r²SCAN+rVV10 relaxation of a molecule in VASP, with the learned potential PET-MAD choosing the steps, 2 runs (2 to 4 atoms): 43 to 93 s each on 8 vCPUs (Intel Xeon).", "r²SCAN+rVV10 single point of a molecule in VASP, after a rough start in RPBE, 2 runs (2 to 4 atoms): 72 to 97 s each on 8 vCPUs (AMD EPYC).", "r²SCAN+rVV10 search for saddles and their ends in VASP, with the learned potential PET-MAD choosing the steps (88 atoms): 60,700 s on 32 vCPUs (AMD EPYC).", "search for the lowest product with the learned potential PET-MAD and D3(BJ) (88 atoms): 196 s on 16 vCPUs (Intel Xeon).", "first guesses at the step's saddles with the learned potential PET-MAD and D3(BJ) (88 atoms): 145 s on 16 vCPUs (Intel Xeon).", "relaxations with a learned potential, and not DFT (86 atoms): 31 s on one shared H100.", "checks of the proposed structures with the learned potential PET-MAD and D3(BJ) (88 atoms): 56 s on 8 vCPUs (AMD EPYC).", "rev-vdW-DF2 single point of a molecule in VASP, after a rough start in RPBE, 2 runs (2 to 4 atoms): 33 to 39 s each on 8 vCPUs (AMD EPYC).", "RPBE single point of a molecule in VASP, after a rough start in RPBE, 2 runs (2 to 4 atoms): 18 to 21 s each on 8 vCPUs (AMD EPYC).", "HSE06-D3(BJ) single point of a molecule in VASP, after a rough start in RPBE, 2 runs (2 to 4 atoms): 27 to 31 s each on 8 vCPUs (AMD EPYC).", "rev-vdW-DF2 single point in VASP, after a rough start in RPBE, 7 runs (84 to 88 atoms): 191 to 275 s each on 16 vCPUs (AMD EPYC, Intel Xeon).", "RPBE single point in VASP, after a rough start in RPBE, 7 runs (84 to 88 atoms): 186 to 299 s each on 16 vCPUs (AMD EPYC, Intel Xeon).", "HSE06-D3(BJ) single point in VASP, after a rough start in RPBE, 7 runs (84 to 88 atoms): 819 to 1,859 s each on 32 vCPUs (AMD EPYC, Intel Xeon).", "r²SCAN+rVV10 force constants by finite differences in VASP, 7 runs (84 to 88 atoms): 2,617 to 7,119 s each on 32 vCPUs (AMD EPYC, Intel Xeon).", "r²SCAN+rVV10 force constants by finite differences in VASP, 2 runs (2 to 4 atoms): 264 to 444 s each on 8 vCPUs (AMD EPYC)."]}